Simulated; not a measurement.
{"formula": "Sr6RhPt2", "space_group": "P-31m", "property": "electric field gradients and quadrupole couplings", "method": {"name": "r²SCAN", "program": "dft", "known_error": "These runs use's own PAW data, which differ from the ground state's."}, "notes": ["The gradients are for atoms at rest. Vzz is the tensor's principal value of largest size. A coupling is the size of eQVzz/h, for the isotope's tabulated quadrupole moment Q (Stone, IAEA, INDC(NDS)-0833, 2021).", "Spin–orbit coupling is left out, which can move the gradients at and beside Pt. In our tests it moved some heavy elements' by next to nothing, and Bi's in Bi₂Se₃ by over half.", "We haven't compared a gradient at Pt with measurement, so the known error doesn't cover it."], "caution": "Some of these results are doubtful; see the notes after them.", "structure": {"cell": {"a": 7.371, "c": 7.004}, "sites": [["Sr", "6k", 0.33, 0, 0.2529], ["Rh", "1a", 0, 0, 0], ["Pt", "2d", "1/3", "2/3", 0.5]], "relaxed_in": "r²SCAN", "starting_structure": "a calculated one from the Alexandria database"}, "values": {"sites": {"Sr": {"Vzz_1e21_V_per_m2": -5.15, "asymmetry": 1.0, "isotope": "87Sr", "quadrupole_coupling_size_MHz": 38.0, "highest_NQR_line_MHz": 5.79}, "Rh": {"Vzz_1e21_V_per_m2": null}, "Pt": {"Vzz_1e21_V_per_m2": -0.81, "asymmetry": 0.0, "Vzz_axis": "along c"}}}, "ground_state": {"method": "r²SCAN", "program": "dft", "energy_above_hull_meV_per_atom": 47, "magnetic_order": "none"}, "notes_on_the_results": {"notes": ["In 10²¹ V/m², Vzz comes out as −0.31 (asymmetry 0.00) at Rh. That isn't given as a value, since it changes much with the k-points.", "By Löwdin's projections in the DFT code, Pt's d orbitals hold 9.25 electrons, and dxy + dx²−y² − (dxz + dyz)/2 − dz² is +0.01, with z along the axis of Vzz. These counts move charge from anions to cations, so they compare only between sites with like neighbours, and to about 0.03 electron. A positive imbalance makes Vzz more positive, but uneven p orbitals, which aren't counted, often outweigh it.", "The gradient at Pt is what is left of large parts that cancel.", "At Sr, a coarser mesh of k-points may change the gradient by up to a quarter, or by 0.04 × 10²¹ V/m² where it is small.", "Where the asymmetry is near 1, Vzz's sign and axis say little."]}, "run_times": {"this_property": ["r²SCAN single point with electric field gradients (9 atoms, 1,452 k-points): 3.1 min on 4 vCPUs (Intel Xeon).", "r²SCAN single point with electric field gradients on a coarser k-mesh as a check (9 atoms, 9×9×9 k-mesh): 2.4 min on 4 vCPUs (Intel Xeon).", "r²SCAN single point (9 atoms, 7×7×7 k-mesh): 26 s on 4 vCPUs (AMD EPYC).", "Together these used 24 vCPU-minutes."]}}